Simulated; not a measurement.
{"material": "amorphous Si₆Se₉₄", "family": "infrared chalcogenide glasses", "design": {"base": "Se", "second": "Si", "second_percent": 6, "third": null, "third_percent": 0, "fourth": null, "fourth_percent": 0}, "nominal_atomic_percent": {"Se": 94.0, "Si": 6.0}, "method": "One cell of this glass, which learned potentials quenched from the melt and DFT then relaxed. One cell's values scatter about the glass's. The melts were cooled under a load, which was chosen to bring six trial glasses near their measured densities. So fast a quench leaves more disorder than a real glass has, and the composition may really crystallise or unmix. VASP then calculated the cells in r²SCAN+rVV10 at one k-point, without spin. A learned potential proposes how the ions follow a strain or a field, and directions in which it slides are pinned. That can leave one cell's modulus a fifth too high. The moduli are Voigt's averages, an upper bound. Neighbours are counted within 0.4 Å of the sum of their covalent radii but not across four-membered rings, and their means are over the atoms. The mean bond length averages each kind of bond's median. The formation energy is from the elements' crystals and molecules, with no correction. The electrons' responses are plain r²SCAN's. The spectrum is of independent electrons on a finer mesh, with the empty bands raised by HSE06's shift. Tauc's line is fitted where α is 100,000 to 400,000 per cm. The index is at 1550 nm, from that spectrum alone. The index leaves out the defects' absorption, below the Tauc gap or under 0.25 eV in r²SCAN. A nearly gapless cell's index can be a fifth from the others'.", "check_against_measurements": {"summary": "Against measurements on chalcogenide films and glasses, this method's mean error, and its root-mean-square error in a change, were: density 3% low and 4% (32 cases, and 1 with no value); Young's modulus 14% low and 20% (32 cases); index 7% high and 11% (18 cases); dielectric constant κ 4% high and 24% (8 cases, and 2 with no value); Tauc gap 22% low and 29% (27 cases). Over amorphous materials of all sorts, they were 1% high and 2% for 50 bond lengths, and 1% high and 13% for 53 coordination numbers. Between like materials the Tauc gap did no better than predicting no change. There were too few cases to judge dielectric constant κ. No formation energy or thermal conductivity was compared.", "properties": {"density": {"bar": "met", "least_change_taken_as_resolved": "10%"}, "Young's modulus": {"bar": "missed, with an error in a change of 20%, against a bar of 13% and 44% for predicting no change", "least_change_taken_as_resolved": "22%"}, "refractive index": {"bar": "missed, with an error in a change of 11%, against a bar of 3.5% and 22% for predicting no change", "least_change_taken_as_resolved": "13%"}, "mean bond length": {"bar": "missed, with an error in a change of 2.7% among films, against a bar of 2% and 22% for predicting no change", "least_change_taken_as_resolved": "4%"}, "mean coordination number": {"bar": "missed, with an error in a change of 13% (15% among films), against a bar of 10% and 69% for predicting no change", "least_change_taken_as_resolved": "17%"}}, "failed": {"Tauc gap, between like materials": "an error in a change of 29%, against a bar of 9% and 24% for predicting no change"}}, "atoms_in_the_cell": {"Se": 94, "Si": 6}, "density_g_per_cm3": 4.027, "youngs_modulus_gpa": 12.376, "mean_coordination": 2.12, "mean_bond_length_angstrom": 2.346, "formation_energy_ev_per_atom": 0.016, "static_dielectric_constant": 8.558, "refractive_index": 2.611, "tauc_gap_ev": 1.246, "bulk_modulus_gpa": 9.841, "shear_modulus_gpa": 4.796, "electronic_dielectric_constant": 6.782, "hse06_gap_between_levels_at_gamma_ev": 1.453, "failures": [], "structure_from_the_learned_potential": {"cubic_cell_side_angstrom": 14.622, "positions_angstrom": {"Se": [[10.712, 6.921, 3.367], [4.605, 5.546, 3.049], [5.98, 9.676, 10.912], [1.636, 11.963, 11.274], [1.524, 6.09, 6.579], [2.536, 14.252, 5.055], [3.658, 13.103, 11.479], [1.099, 10.389, 4.169], [5.221, 6.387, 10.663], [11.46, 10.206, 5.325], [14.03, 5.342, 7.29], [10.012, 12.15, 0.959], [5.346, 11.985, 4.223], [14.263, 13.345, 11.432], [7.177, 12.86, 12.423], [0.725, 2.014, 10.489], [6.96, 2.716, 2.62], [11.934, 5.297, 0.405], [6.517, 0.99, 8.6], [9.244, 6.088, 13.149], [10.455, 11.986, 13.245], [14.199, 5.208, 1.416], [12.493, 10.928, 13.321], [6.338, 0.52, 2.373], [9.408, 6.221, 9.3], [2.73, 1.265, 9.409], [4.163, 13.181, 0.432], [4.892, 12.937, 9.409], [4.376, 4.168, 10.601], [8.041, 4.504, 11.802], [11.124, 12.395, 6.146], [10.342, 7.061, 11.228], [12.54, 14.51, 0.381], [14.41, 5.135, 10.536], [7.811, 0.319, 11.469], [6.458, 8.84, 3.349], [14.291, 8.25, 13.967], [10.686, 4.783, 2.268], [2.016, 13.725, 1.471], [13.161, 10.697, 8.272], [8.193, 9.208, 14.472], [0.641, 8.174, 1.457], [11.143, 4.083, 8.864], [0.425, 9.324, 8.327], [10.262, 0.524, 3.394], [2.652, 2.528, 7.437], [5.644, 0.946, 6.431], [1.256, 6.469, 4.288], [13.597, 7.309, 10.766], [10.811, 6.509, 5.668], [7.865, 11.26, 1.077], [5.147, 0.606, 0.234], [13.235, 13.307, 5.64], [2.322, 5.895, 13.394], [9.937, 10.079, 3.601], [7.65, 3.071, 8.869], [12.886, 2.639, 5.136], [1.534, 10.381, 1.894], [2.737, 2.114, 12.894], [3.002, 9.379, 5.167], [1.208, 1.158, 6.178], [13.616, 1.585, 9.05], [1.555, 2.559, 0.274], [10.613, 0.832, 7.296], [11.176, 9.398, 8.826], [10.006, 10.8, 10.247], [9.134, 3.402, 5.53], [13.294, 13.785, 9.406], [7.482, 0.181, 5.193], [4.015, 7.218, 8.826], [7.05, 6.993, 6.699], [10.656, 1.236, 14.308], [7.705, 8.086, 8.587], [4.975, 10.162, 13.015], [12.793, 7.27, 6.667], [5.973, 8.552, 14.419], [7.073, 3.184, 13.421], [2.563, 0.744, 2.957], [2.085, 4.657, 3.128], [13.464, 2.243, 2.88], [11.083, 1.755, 12.115], [10.041, 0.083, 10.792], [4.924, 5.883, 7.182], [7.406, 12.43, 5.191], [5.52, 3.783, 4.219], [8.073, 9.268, 4.955], [0.797, 8.789, 10.58], [13.396, 12.977, 3.321], [13.664, 4.163, 12.581], [5.352, 4.554, 14.296], [12.005, 8.712, 14.176], [6.865, 6.744, 2.45], [8.332, 11.952, 8.909], [4.146, 11.153, 6.121]], "Si": [[6.634, 11.828, 10.434], [10.744, 1.83, 5.219], [12.403, 0.281, 2.616], [3.716, 4.181, 12.762], [0.666, 4.525, 14.159], [9.643, 2.889, 7.742]]}}, "structure_relaxed_by_dft": {"cubic_cell_side_angstrom": 14.629, "positions_angstrom": {"Se": [[10.383, 6.777, 4.001], [4.521, 5.474, 3.007], [6.16, 9.764, 10.711], [1.835, 11.769, 10.762], [1.615, 5.956, 6.722], [2.561, 14.229, 5.243], [3.785, 13.017, 11.218], [0.975, 10.171, 4.424], [5.283, 6.362, 10.597], [11.455, 10.113, 5.044], [14.139, 5.189, 7.434], [9.551, 12.394, 0.755], [4.98, 11.887, 4.311], [14.476, 12.992, 11.135], [7.237, 12.91, 12.234], [0.489, 1.828, 10.742], [7.35, 3.272, 2.262], [12.028, 5.55, 0.729], [6.474, 1.198, 8.694], [9.264, 6.261, 13.291], [10.066, 11.633, 13.149], [14.298, 5.2, 1.578], [12.229, 10.863, 13.329], [7.351, 0.996, 1.704], [9.479, 6.496, 9.448], [2.576, 1.363, 9.596], [4.643, 13.247, 0.939], [5.047, 13.032, 9.192], [4.315, 4.179, 10.534], [8.172, 4.692, 11.812], [11.239, 12.189, 6.151], [10.331, 7.367, 11.408], [11.817, 14.236, 0.393], [14.315, 4.985, 10.694], [7.921, 0.397, 11.436], [6.595, 8.575, 3.348], [14.317, 8.271, 14.073], [10.714, 4.938, 2.524], [2.471, 13.988, 1.556], [13.368, 10.537, 7.995], [8.008, 9.023, 0.054], [0.686, 8.249, 1.54], [11.201, 4.115, 8.833], [0.505, 9.039, 8.239], [10.038, 0.219, 3.645], [2.178, 2.536, 7.627], [5.25, 1.322, 6.714], [1.311, 6.256, 4.419], [13.58, 7.225, 10.839], [10.961, 5.883, 6.096], [7.489, 11.084, 1.058], [5.721, 0.496, 0.063], [13.283, 13.186, 5.551], [2.238, 5.838, 13.403], [9.798, 10.461, 3.441], [7.696, 3.219, 9.011], [12.724, 2.468, 5.03], [1.375, 10.477, 2.157], [2.752, 2.071, 12.942], [2.973, 9.154, 5.241], [0.999, 0.924, 6.352], [13.494, 1.451, 9.177], [1.572, 2.493, 0.333], [10.441, 0.764, 7.384], [11.352, 9.365, 8.806], [10.331, 11.087, 10.005], [9.03, 3.364, 5.615], [13.339, 13.6, 9.224], [6.629, 0.503, 5.001], [4.099, 7.28, 8.786], [7.14, 7.149, 6.609], [10.543, 1.5, 14.205], [7.827, 8.231, 8.495], [5.054, 10.272, 12.806], [12.803, 7.098, 6.946], [5.74, 8.446, 14.009], [7.149, 3.345, 13.388], [2.839, 0.88, 3.245], [2.372, 4.521, 3.258], [13.068, 2.168, 2.708], [11.3, 1.738, 12.068], [10.137, 0.086, 10.764], [5.003, 6.031, 7.07], [6.93, 12.823, 5.2], [6.007, 4.032, 4.074], [8.158, 9.447, 4.891], [0.809, 8.641, 10.543], [13.34, 12.955, 3.211], [13.507, 4.234, 12.794], [5.322, 4.625, 14.195], [12.005, 8.672, 14.331], [7.843, 7.312, 1.901], [8.527, 12.038, 8.677], [4.027, 10.923, 6.287]], "Si": [[6.808, 11.902, 10.194], [10.571, 1.707, 5.3], [12.079, 0.137, 2.62], [3.664, 4.171, 12.708], [0.623, 4.455, 14.26], [9.644, 2.908, 7.836]]}}, "run_times": ["melt and quench on a learned NEP in LAMMPS, and an anneal on PET-MAD-S 1.6, 6 runs (100 atoms): 1,078 to 1,423 s each on 4 vCPUs (AMD EPYC).", "r²SCAN+rVV10 relaxation in VASP, 6 runs (100 atoms): 610 to 7,046 s each on 16 vCPUs (AMD EPYC).", "r²SCAN response to a field in VASP, 4 runs (100 atoms): 952 to 2,304 s each on 16 vCPUs (Intel Xeon).", "r²SCAN+rVV10 force constants in VASP, 4 runs (100 atoms): 396 to 721 s each on 16 vCPUs (AMD EPYC, Intel Xeon).", "r²SCAN+rVV10 elastic constants in VASP, 6 runs (100 atoms): 612 to 1,822 s each on 16 vCPUs (AMD EPYC, Intel Xeon).", "HSE06 levels in VASP, 4 runs (100 atoms): 154 to 221 s each on 16 vCPUs (AMD EPYC, Intel Xeon).", "r²SCAN optical spectrum in VASP, 4 runs (100 atoms): 415 to 696 s each on 16 vCPUs (AMD EPYC, Intel Xeon)."]}